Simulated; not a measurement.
{"formula": "SrRuO3", "space_group": "Pnma", "property": "surface energy and work function", "of": {"face": "(0 1 0)", "terminations": ["SrO, with O at 1.73 Å beneath it as cut", "O, with Ru at 0.23 Å beneath it as cut"]}, "method": {"name": "r²SCAN on a slab", "program": "dft", "known_error": "In our r²SCAN tests on four faces of Fe and Ni, work functions were 0.25 to 1.0 eV too low, and Fe's mean surface energy matched measurement; other magnets' are untested."}, "notes": ["The slab was started in the crystal's magnetic order, and no other was tried at the face.", "The surface stress is rough: in our test on one face of a metal, it went from 0.8 to 1.9 N/m with the mesh and the thickness.", "The moments are sizes, for each element's outermost atoms, however deep those lie. Each is within a sphere whose radius is about 0.4 of its atom's shortest bond, so a change in that bond at the face changes the value by that alone.", "The cut breaks 19.4 Sr–O (2.51 to 2.75 Å) and 6.5 Ru–O (1.99 Å) bonds per nm², besides 6.5 Sr–O (3.18 Å) contacts, for the two new faces together.", "The slab's two sides differ, so its energy and stress are their means, and any pair of numbers is in the order of the terminations.", "The slab is bare and stoichiometric. A learned potential (PET-OMat) chose its cut and starting positions, from which r²SCAN relaxed it, with its middle held. A reconstruction may have been missed, and no other thickness was tried.", "The remaining notes are on the crystal's structure and ground state.", "Without a U, r²SCAN can turn an insulating oxide or halide with moments into a metal.", "r²SCAN can give a metal moments that are too large, or that the real one lacks, and can choose the wrong order."], "caution": "The crystal's structure or ground state is in some doubt; see the notes after the results.", "structure": {"cell": {"a": 5.543, "b": 7.848, "c": 5.579}, "sites": [["Sr", "4c", 0.0227, 0.25, 0.4968], ["Ru", "4a", 0, 0, 0], ["O", "4c", 0.4957, 0.25, 0.556], ["O", "8d", 0.2206, 0.5291, 0.7208]], "relaxed_in": "r²SCAN", "starting_structure": "a calculated one from the Materials Project", "slab": {"atoms": 40, "thickness_A": 15.7, "surface_cell": {"a": 5.54, "b": 5.58, "gamma": 90.0}}}, "values": {"mean_surface_energy_J_per_m2": 1.34, "work_function_eV": [2.05, 4.78], "mean_tensile_surface_stress_averaged_over_directions_N_per_m": 2.3, "outer_atoms_move_out_from_slab_middle_A": [{"Sr": -0.15, "O": 0.06}, {"O": -0.02}], "moment_within_spheres_of_topmost_atoms_μB": [{"Ru": 1.11}, {"Ru": 1.02}], "their_moment_within_spheres_in_the_crystal_μB": [{"Ru": 1.13}, {"Ru": 1.13}]}, "measured": ["Measured on SrRuO3 (Pnma): work function 4.95 eV.", "Measured on SrRuO3 (Pnma): work function 5.3 eV."], "ground_state": {"method": "r²SCAN", "program": "dft", "energy_above_hull_meV_per_atom": 0, "magnetic_order": "ferromagnetic"}, "notes_on_the_results": {"notes": ["The remaining notes are on the crystal's structure and ground state.", "The ground state leaves out spin–orbit coupling, which is strong on Ru, and can change or remove the moments, and with them the order and any gap."]}, "run_times": {"this_property": ["The learned potential PET-OMat, first guess at the structure, which DFT may not use (20 atoms): 11 s on 4 vCPUs (AMD EPYC).", "The learned potential PET-OMat, screening and relaxations of candidate slabs, 4 runs (at most 96 atoms): from 48 s (1 face) to 6.1 min (12 faces) on 16 vCPUs (AMD EPYC), summing to 10 min.", "r²SCAN relaxation in a fixed cell, 3 runs (40 atoms, spin-polarised, cell with vacuum): from 19 min (49 k-points, 7 steps) to 24 min (35 k-points, 8 steps) on 16 vCPUs, summing to 65 min.", "r²SCAN single point, 6 runs (spin-polarised): from 56 s (20 atoms, 900 k-points) to 6.3 min (40 atoms, 100 k-points, cell with vacuum) on 16 vCPUs, summing to 20 min.", "Together these used 25 vCPU-hours.", "These runs were for 3 cuts of its faces together."]}}